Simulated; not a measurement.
{"formula": "Cu5Au2Ge", "space_group": "I4/mmm", "property": "relaxed structure and formation energy", "method": {"name": "r²SCAN", "program": "dft", "known_error": "On alloys and other crystals with few anions or none in our tests, it missed measured formation enthalpies by 0.05 eV per atom and volumes by 1.5% on average. Its competing phases and elements may have used any of our builds. Put on one zero, their energies agreed within 0.13 meV per atom in nine of ten, but about one magnetic run in fifty ended in another state."}, "notes": ["The values with spin–orbit coupling rest on a further run, with no atom moved. All the others leave it out.", "The hull is built from a list of measured and predicted phases of these elements, in the same method. Most of those were relaxed by a learned potential and then loosely by DFT, which in a few left the potential's cell as it was.", "In our tests the cohesive energies of 22 transition metals missed by 0.4 eV per atom on average, and a compound carries its elements' errors in proportion.", "The states at the Fermi level are averaged over about 0.1 eV.", "A label such as Cu1 counts that element's sites, in the structure's order.", "The formation energy is relative to fcc Cu, fcc Au and diamond Ge.", "Our list of phases has no other structure of this formula, so none was compared."], "structure": {"cell": {"a": 4.121, "c": 12.691}, "sites": [["Cu", "2a", 0, 0, 0], ["Cu", "8g", 0, 0.5, 0.1122], ["Au", "4e", 0, 0, 0.2458], ["Ge", "2b", 0, 0, 0.5]], "relaxed_in": "r²SCAN", "before_relaxation": {"source": "a calculated one from the Alexandria database", "space_group": "I4/mmm", "cell": {"a": 4.229, "c": 12.523}, "sites": [["Cu", "2a", 0, 0, 0], ["Cu", "8g", 0, 0.5, 0.1118], ["Au", "4e", 0, 0, 0.246], ["Ge", "2b", 0, 0, 0.5]]}}, "values": {"formation_energy_eV_per_atom": 0.002, "energy_above_hull_meV_per_atom": 39, "cohesive_energy_eV_per_atom": 3.77, "band_gap_eV": 0.0, "states_at_fermi_level_per_eV_per_atom": 0.29, "unenhanced_sommerfeld_coefficient_mJ_per_K2_per_mol_of_atoms": 0.67, "density_g_per_cm3": 12.08, "volume_Å3_per_atom": 13.47, "magnetic_order": "none", "formation_energy_with_spin_orbit_eV_per_atom": -0.003, "band_gap_with_spin_orbit_eV": 0.0, "states_at_fermi_level_with_spin_orbit_per_eV_per_atom": 0.29, "dimensions_of_bonding": 3, "is_polar": false, "nearest_neighbours_Å": {"Cu–Cu": 2.5, "Cu–Ge": 2.5, "Cu–Au": 2.67}, "neighbours": {"Cu1": "8 Cu at 2.50 Å and 4 Ge at 2.91 Å", "Cu2": "7 Cu (2 at 2.50, 1 at 2.85 and 4 at 2.91 Å), 2 Ge at 2.50 Å and 4 Au (2 at 2.67 and 2 at 2.74 Å)", "Au": "8 Cu (4 at 2.67 and 4 at 2.74 Å) and 4 Au at 2.92 Å", "Ge": "12 Cu (8 at 2.50 and 4 at 2.91 Å)"}, "shortest_distances_of_other_pairs_Å": {"Au–Ge": 3.23}, "lowest_mixture_of_other_formulas": [{"formula": "Cu3Au", "space_group": "Pm-3m", "share_of_atoms": 0.75, "formation_energy_eV_per_atom": -0.041, "structure_is_from": "the Materials Project"}, {"formula": "CuAu", "space_group": "P4/mmm", "share_of_atoms": 0.125, "formation_energy_eV_per_atom": -0.055, "structure_is_from": "the Materials Project"}, {"formula": "Ge", "share_of_atoms": 0.125}], "energy_above_that_mixture_meV_per_atom": 39}, "notes_on_the_results": {"notes": ["DFT reaches this structure both by itself and after a learned potential has taken the relaxation's first steps. No distortion of lower symmetry was looked for, except any that an order of spins or orbitals brings, so the crystal may be unstable against one.", "The relaxed crystal is itself among the listed phases, one from Alexandria.", "No lower state came from starting with parallel spins."]}, "run_times": {"relaxation_and_ground_state": ["The learned potential PET-MAD, first guess at the structure, which DFT may not use (8 atoms): 11 s on 4 vCPUs (Intel Xeon).", "r²SCAN single point, 6 runs (8 atoms): from 6 s (100 k-points, spin-polarised) to 20 s (800 k-points) on 4 vCPUs (Intel Xeon 6975P-C), summing to 59 s.", "r²SCAN relaxation (8 atoms, 400 k-points, 9 steps): 4 s on one H100 GPU.", "r²SCAN relaxation, 3 runs (8 atoms): from 10 s (400 k-points, 6 steps) to 2.6 min (800 k-points, 9 steps) on 4 vCPUs (AMD EPYC), summing to 3.0 min.", "r²SCAN single point with band energies (8 atoms, 400 k-points, bands at 184 k-points): 10 s on 16 vCPUs (Intel Xeon).", "r²SCAN single point with density of states (8 atoms, 243 k-points, 1,944-point k-mesh for the density of states): 17 s on 4 vCPUs (Intel Xeon Platinum 8488C).", "r²SCAN+SOC single point with density of states (8 atoms, 243 k-points, 1,944-point k-mesh for the density of states): 22 s on 16 vCPUs (Intel Xeon).", "Together these used 26 vCPU-minutes and 4 s of an H100."]}}